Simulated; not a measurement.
{"formula": "La11Cu4Si6", "space_group": "C2/m", "property": "relaxed structure and formation energy", "method": {"name": "r²SCAN", "program": "dft", "known_error": "On alloys and other crystals with few anions or none in our tests, it missed measured formation enthalpies by 0.05 eV per atom and volumes by 1.5% on average. Its competing phases and elements may have used any of our builds. Put on one zero, their energies agreed within 0.13 meV per atom in nine of ten, but about one magnetic run in fifty ended in another state."}, "notes": ["A learned potential took the relaxation's first steps, and DFT finished it. No distortion of lower symmetry was looked for, except any that an order of spins or orbitals brings, so the crystal may be unstable against one.", "The hull is built from a list of measured and predicted phases of these elements, in the same method. Most of those were relaxed by a learned potential and then loosely by DFT, which in a few left the potential's cell as it was.", "In our tests the cohesive energies of 22 transition metals missed by 0.4 eV per atom on average, and a compound carries its elements' errors in proportion.", "The states at the Fermi level are averaged over about 0.1 eV.", "A label such as La1 counts that element's sites, in the structure's order.", "The formation energy is relative to double hcp La, fcc Cu and diamond Si.", "Our list of phases has no other structure of this formula, so none was compared."], "caution": "Some of these results are doubtful; see the notes after them.", "values": {"formation_energy_eV_per_atom": -0.587, "energy_above_hull_meV_per_atom": 0, "cohesive_energy_eV_per_atom": 4.72, "band_gap_eV": 0.0, "states_at_fermi_level_per_eV_per_atom": 0.51, "unenhanced_sommerfeld_coefficient_mJ_per_K2_per_mol_of_atoms": 1.2, "density_g_per_cm3": 5.82, "volume_Å3_per_atom": 26.51, "magnetic_order": "ferrimagnetic", "kind_of_order_is_decided_in_this_method": false, "net_moment_μB_per_formula_unit": 0.55, "dimensions_of_bonding": 3, "is_polar": false, "nearest_neighbours_Å": {"Cu–Cu": 2.52, "Cu–Si": 2.56, "La–Cu": 2.98, "La–Si": 3.14}, "neighbours": {"La1": "4 Si at 3.14 Å and 8 La (4 at 3.67, 2 at 3.77 and 2 at 3.95 Å)", "La2": "1 Cu at 3.03 Å, 5 Si (2 at 3.21, 2 at 3.22 and 1 at 3.33 Å) and 7 La at 3.72 to 4.00 Å", "La3": "3 Cu (1 at 2.99 and 2 at 3.11 Å), 4 Si (2 at 3.21 and 2 at 3.23 Å) and 4 La (1 at 3.61, 1 at 3.77 and 2 at 3.81 Å)", "La4": "1 Cu at 3.02 Å, 5 Si (2 at 3.16, 1 at 3.17 and 2 at 3.23 Å) and 8 La at 3.96 to 4.17 Å", "La5": "3 Cu (2 at 2.98 and 1 at 3.08 Å), 4 Si (2 at 3.16, 1 at 3.42 and 1 at 3.98 Å) and 5 La (1 at 3.61, 2 at 3.67 and 2 at 3.72 Å)", "La6": "4 Cu at 3.13 Å, 4 Si at 3.17 to 3.52 Å and 7 La at 3.71 to 3.96 Å", "Cu1": "1 Cu at 2.52 Å, 2 Si at 2.56 Å and 6 La (1 at 3.02, 1 at 3.03 and 4 at 3.13 Å)", "Cu2": "1 Si at 2.56 Å, 2 Cu at 2.57 Å and 6 La at 2.98 to 3.11 Å", "Si1": "1 Cu at 2.56 Å and 8 La at 3.16 to 3.52 Å", "Si2": "2 Cu at 2.56 Å (117° apart) and 7 La at 3.17 to 3.23 Å", "Si3": "9 La (8 at 3.14 to 3.42 and 1 at 3.98 Å)"}, "lowest_mixture_of_other_formulas": [{"formula": "La5Si3", "space_group": "I4/mcm", "share_of_atoms": 0.653, "formation_energy_eV_per_atom": -0.676, "structure_is_from": "the Materials Project"}, {"formula": "LaCu2", "space_group": "P6/mmm", "share_of_atoms": 0.225, "formation_energy_eV_per_atom": -0.195, "structure_is_from": "the Materials Project"}, {"formula": "LaCuSi", "space_group": "P6_3/mmc", "share_of_atoms": 0.122, "formation_energy_eV_per_atom": -0.669, "structure_is_from": "the Materials Project"}], "energy_above_that_mixture_meV_per_atom": -20}, "structure": {"cell": {"a": 18.576, "b": 4.373, "c": 14.185, "beta": 104.9}, "sites": [["La", "2a", 0, 0, 0], ["La", "4i", 0.0986, 0, 0.2825], ["La", "4i", 0.1405, 0, 0.8495], ["La", "4i", 0.2199, 0, 0.6034], ["La", "4i", 0.3407, 0, 0.8949], ["La", "4i", 0.4509, 0, 0.3683], ["Cu", "4i", 0.0617, 0, 0.4785], ["Cu", "4i", 0.2482, 0, 0.0469], ["Si", "4i", 0.2638, 0, 0.2318], ["Si", "4i", 0.3739, 0, 0.5461], ["Si", "4i", 0.4883, 0, 0.1542]], "relaxed_in": "r²SCAN", "before_relaxation": {"source": "a guess, made by putting other elements into another crystal's structure, and relaxing or resizing it with learned potentials", "space_group": "C2/m", "cell": {"a": 18.39, "b": 4.387, "c": 14.18, "beta": 105.9}, "sites": [["La", "2a", 0, 0, 0], ["La", "4i", 0.0957, 0, 0.2839], ["La", "4i", 0.1401, 0, 0.8467], ["La", "4i", 0.2208, 0, 0.6049], ["La", "4i", 0.3429, 0, 0.8997], ["La", "4i", 0.4497, 0, 0.3697], ["Cu", "4i", 0.0611, 0, 0.4777], ["Cu", "4i", 0.2466, 0, 0.0474], ["Si", "4i", 0.262, 0, 0.2311], ["Si", "4i", 0.3721, 0, 0.5459], ["Si", "4i", 0.487, 0, 0.1508]]}}, "notes_on_the_results": {"notes": ["The relaxed crystal is itself among the listed phases, one built by analogy.", "The magnetic order is undecided, since the lowest states are too close to rank with confidence. DFT often gives a metal weak moments that the real one lacks, so this one's may not be real.", "In its magnetic order, a distortion shifts atoms by up to 0.01 Å, which is averaged out in the structure that is given."]}, "run_times": {"relaxation_and_ground_state": ["The learned potential PET-MAD, first guess at the structure, which DFT may not use (21 atoms): 12 s on 4 vCPUs (AMD EPYC).", "r²SCAN single point, 15 runs: from 16 s (21 atoms, 96 k-points, light settings) to 6.4 min (21 atoms, 96 k-points, spin-polarised, light settings) on 16 vCPUs (AMD EPYC), summing to 32 min.", "r²SCAN relaxation, 6 runs (21 atoms): from 37 s (80 k-points, 6 steps) to 4.6 min (192 k-points, spin-polarised, 2 steps) on 16 vCPUs (AMD EPYC), summing to 19 min.", "r²SCAN single point with band energies (21 atoms, 192 k-points, bands at 131 k-points, spin-polarised): 6.9 min on 16 vCPUs (AMD EPYC).", "Together these used 15 vCPU-hours."]}}